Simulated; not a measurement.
{"formula": "SrFe3Cr9O19", "space_group": "P6_3/mmc", "property": "magnetic ordering temperature, exchange couplings and magnons", "method": {"name": "r²SCAN linear response, with a classical Monte Carlo", "program": "The DFT code and UppASD 6.0.2"}, "notes": ["These values belong to the calculated collinear order, which may well not be the real one, and another order would have others.", "The spins are turned slightly, with all the electrons free to relax, and the energy is mapped on E = −Σ J e·e over pairs of unit vectors, so a positive J favours parallel spins.", "The response leaves out the U with which the crystal was relaxed.", "The model leaves out anisotropy, which can hold a collinear order against a small gain.", "The Curie–Weiss temperature is much rougher than an ordering temperature, and can have the wrong sign where couplings compete.", "A coupling's neighbours are the number of such pairs that an atom of its first site has, on average.", "An element's sites are numbered as they come in the structure.", "The remaining notes are on the crystal's structure and ground state.", "In our tests on oxides, the gap in r²SCAN with a U missed measured ones by 0.5 eV on average, and was about as often too wide as too narrow.", "r²SCAN+U can choose the wrong magnetic order, or give one to a crystal that really has none."], "structure": {"cell": {"a": 5.841, "c": 22.646}, "sites": [["Sr", "2c", "1/3", "2/3", 0.25], ["Fe", "2b", 0, 0, 0.25], ["Fe", "4f", "1/3", "2/3", 0.5276], ["Cr", "2a", 0, 0, 0], ["Cr", "4f", "1/3", "2/3", 0.6918], ["Cr", "12k", 0.1678, 0.3356, 0.1084], ["O", "4e", 0, 0, 0.1523], ["O", "4f", "1/3", "2/3", 0.0571], ["O", "6h", 0.8148, 0.6296, 0.25], ["O", "12k", 0.1538, 0.3076, 0.5534], ["O", "12k", 0.4928, 0.9856, 0.1516]], "relaxed_in": "r²SCAN+U (U = 2.5 eV on Fe and 1 eV on Cr)", "starting_structure": "a guess, made by putting other elements into another crystal's structure, and relaxing or resizing it with learned potentials"}, "values": {"curie_temperature_K": null, "mean_field_temperature_K": null, "curie_weiss_temperature_K": -561, "model_keeps_the_order": false, "magnon_bandwidth_meV": null, "mean_spins_with_what_they_induce_μB": {"Fe1": 4.68, "Fe2": 4.57, "Cr1": 2.8, "Cr2": 2.85, "Cr3": 2.89}, "chief_couplings": [{"pair": "Cr2–Cr2", "distance_Å": 2.63, "neighbours": 1, "spins": "parallel", "J_meV": -33.7}, {"pair": "Cr3–Cr3", "distance_Å": 2.9, "neighbours": 2, "spins": "parallel", "J_meV": -7.7}, {"pair": "Cr3–Cr3", "distance_Å": 2.94, "neighbours": 2, "spins": "parallel", "J_meV": -8.0}, {"pair": "Cr1–Cr3", "distance_Å": 2.98, "neighbours": 6, "spins": "parallel", "J_meV": -6.1}, {"pair": "Fe2–Cr1", "distance_Å": 3.43, "neighbours": 3, "spins": "opposed", "J_meV": -18.9}, {"pair": "Fe2–Cr3", "distance_Å": 3.45, "neighbours": 6, "spins": "opposed", "J_meV": -19.0}, {"pair": "Fe2–Cr3", "distance_Å": 3.51, "neighbours": 3, "spins": "opposed", "J_meV": -19.0}, {"pair": "Fe1–Cr2", "distance_Å": 3.62, "neighbours": 6, "spins": "opposed", "J_meV": -19.2}, {"pair": "Fe1–Cr3", "distance_Å": 3.63, "neighbours": 6, "spins": "opposed", "J_meV": -12.3}]}, "ground_state": {"method": "r²SCAN+U", "program": "dft", "energy_above_hull_meV_per_atom": 0, "magnetic_order": "ferrimagnetic"}, "notes_on_the_results": {"notes": ["In this calculation it is an insulator, with a gap of 0.28 eV. That is judged on a k-mesh, between whose points so narrow a gap may close. The moments on O3 (0.15 μB) and O5 (0.11 μB) count as induced, and not as spins. Induced moments are by Hirshfeld's partitioning.", "All of one atom's couplings add up to: Fe1 +193, Fe2 +231, Cr1 +82.7, Cr2 +28.2, Cr3 +37.1 meV. In such a sum each counts as positive where it favours this order. The model fades them out between 7 and 14 Å, and each sum is of the faded ones, though the chief couplings are given whole. In the model, parallel spins lie 110 meV per spin above this order, with the structure held.", "Cooling periodic samples in UppASD finds nothing that counts as another order, but minimising the model's energy in our own scripts finds a coplanar state, such as a spiral, 0.04 meV per spin below this order. That gain is 0.1% of that state's energy. In that state the Cr2–Cr2 pairs at 2.63 Å that are parallel in this order have a mean cosine of +0.66, and the Fe1–Cr2 pairs at 3.62 Å that are opposed in this order have a mean cosine of −0.91.", "In a classical Monte Carlo (UppASD) a sample that wasn't shaped for the lower state orders at 293 K, against 456 K in mean field. Since that state isn't the collinear order that was calculated, neither of its temperatures is given as a value. In a ferrimagnet the Curie–Weiss temperature describes only the susceptibility far above the transition, and says little about the transition itself.", "The response is on a k-mesh of 72 points, with a smearing of 0.05 eV.", "With the same couplings, quantum spins that all had one S would have mean-field and Curie–Weiss temperatures (S + 1)/S times as large as these classical ones. But the model's moments differ in size, and if the real spins do too, no such factor holds.", "For Cr, Mn, Fe and Ni, r²SCAN's couplings are usually too strong (judging by Alaei et al., arXiv:2504.15764). Classical spins order too low, which partly hides that in the temperature."]}, "run_times": {"this_property": ["r²SCAN single point (64 atoms, 50 k-points, spin-polarised, light settings): 12 s on 16 vCPUs (AMD EPYC).", "r²SCAN single point with exchange couplings (64 atoms, 72 k-points, spin-polarised): 35 min on 60 vCPUs (Intel Xeon).", "UppASD, classical Heisenberg Monte Carlo temperature scan with the model's ground state (24 spins and 4,918 couplings per cell, supercells of some thousands of spins): 12 min on 2 vCPUs (AMD EPYC).", "Together these used 36 vCPU-hours."]}}